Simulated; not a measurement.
{"formula": "SrPd3Ge2", "space_group": "Imma", "property": "band gap", "method": {"name": "HSE06, without phonons or spin–orbit coupling", "program": "dft", "known_error": "In our tests HSE06 closed several narrow gaps, of up to 0.3 eV, and an optical one of 0.75 eV. A zero can also be false where the real crystal has a lower symmetry."}, "values": {"band_gap_eV": 0.0}, "structure": {"cell": {"a": 7.412, "b": 10.33, "c": 5.853}, "sites": [["Sr", "4e", 0, 0.25, 0.7136], ["Pd", "4c", 0.25, 0.25, 0.25], ["Pd", "8f", 0.2952, 0, 0], ["Ge", "8h", 0, 0.0815, 0.189]], "relaxed_in": "r²SCAN", "starting_structure": "a guess, made by putting other elements into another crystal's structure, and relaxing or resizing it with learned potentials"}, "ground_state": {"method": "r²SCAN", "program": "dft", "energy_above_hull_meV_per_atom": 11, "band_gap_eV": 0.0, "magnetic_order": "none"}, "notes_on_the_results": {"notes": ["The remaining notes are on the crystal's structure and ground state.", "Another structure of this formula, one from Alexandria in space group C2/m, lies 6 meV per atom below the crystal."]}, "run_times": {"this_property": ["HSE06 single point with band energies (12 atoms, 75 k-points, bands at 10 k-points): 45 s on 16 vCPUs (AMD EPYC)."]}}